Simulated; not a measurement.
{"formula": "YVO4", "space_group": "I4_1/a", "property": "point defect", "of": {"defect": "Zr on Y's site"}, "method": {"name": "r²SCAN supercell at one k-point, searched from several starting structures in PBEsol, corrected for its size, and set against HSE06's band edges", "program": "VASP 6.6.1, with our DFT code for the band edges and the permittivity, and pydefect 0.10.1 for the correction", "known_error": "Twenty donors' levels were 0.15 eV from measured ones on average, but the seven deeper than 0.1 eV were 0.4 off and the worst 1.4; formation energies were 0.5 eV off for Schottky and Frenkel pairs, nearly all in halides, and a like calculation of neutral oxygen vacancies was 0.8 eV off."}, "notes": ["Charges from +1 to −3 were calculated, in a supercell of 60 atoms whose images lie 9.7 Å apart. There, at one mean-value k-point, away from Γ, VASP relaxed 18 defect structures with PBEsol, and then, with r²SCAN, the best at each charge that the defect held. A relaxation stops, often at its first step in the second functional, once it is predicted to gain under 4 meV more in the first or 8 meV in the second, and that gain is counted. One that runs out of steps may have up to 50 meV left. The size correction (after Kumagai and Oba) uses a static permittivity of 12.0 to 17.4 by axis.", "Only the nearest neighbours are listed, so longer bonds may be left out. In such a compound of V, HSE06's gap may be too wide as well as too narrow, and the levels' depths err with it. The edges' error also passes into the formation energies of charged states, and of those with a shallow or localised carrier.", "The remaining notes are on the crystal's structure and ground state.", "A real form can lie above another if it is made at high pressure or temperature. DFT can also misrank two forms, as r²SCAN puts rutile above anatase, and hcp Co above bcc.", "In our tests on thirteen oxides of pentavalent V, the gap in r²SCAN was from 13% narrower than the measured one to 30% wider, and more often wider."], "caution": "Some of these results are doubtful; see the notes after them.", "structure": {"origin_choice": 2, "cell": {"a": 5.028, "c": 11.203}, "sites": [["Y", "4a", 0, 0.25, 0.125], ["V", "4b", 0, 0.25, 0.625], ["O", "16f", 0.1446, 0.0034, 0.2946]], "relaxed_in": "r²SCAN", "starting_structure": "a calculated one from the Materials Project"}, "values": {"host_band_gap_eV": 4.4, "stable_charges": [1, 0], "further_charges_may_be_stable": true, "transition_levels": [{"charges": "+1/0", "above_valence_band_eV": 3.37, "below_conduction_band_eV": 1.03, "kind": "electron localised at the defect"}], "formation_energy_with_fermi_level_at_valence_band_top_eV": {"+1": -2.62, "0": 0.75}, "formation_energy_with_fermi_level_in_mid_gap_eV": -0.43, "growth_for_these_energies": {"favours_the_defect": "most", "chemical_potentials_from_elements_at_0_K_eV": {"Zr": -7.33, "Y": -7.85}, "in_equilibrium_with": ["solid V₉O₁₇", "solid V₆O₁₃ from the Materials Project", "solid ZrO₂ from the Materials Project"]}, "unpaired_electrons": {"+1": 0, "0": 1}, "capture_of_a_carrier": {"charge_before": 0, "captures": "hole", "zero_phonon_line_eV": 3.37, "relaxation_energy_eV": 0.82, "mean_phonon_energy_meV": 82, "huang_rhys_factor": 10.0, "classical_barrier_to_nonradiative_capture_eV": 1.99, "emission_peak_if_radiative_eV": 2.55, "emission_width_at_300_K_eV": 0.64}}, "ground_state": {"method": "r²SCAN", "program": "our DFT code", "energy_above_hull_meV_per_atom": 24, "magnetic_order": "none"}, "notes_on_the_results": {"notes": ["Aligned by the mean electrostatic potential, HSE06's valence-band top lies 0.71 eV below r²SCAN's, and its conduction-band bottom 0.56 eV above r²SCAN's, whose gap is 3.14 eV with the supercell's settings. Unless it is said below, a deep level stays put while those edges move, so its depth changes by that edge's shift.", "At the level (+1/0) the electron is localised on a single V (one with 4 O neighbours). Its energy is taken from the orbital that it fills, in the distorted cell with that orbital empty, since r²SCAN would spread it out, and moves with the conduction-band bottom from r²SCAN to HSE06. It isn't known whether the defect can turn negative, since no starting structure put a second electron into the first one's distortion.", "At a charge of +1, it has 8 O at 2.20 to 2.30 Å, where Y had 8 O at 2.35 to 2.38 Å. At a charge of 0 the defect has the localised electron. 76% of its orbital is on one V. The V's 4 bonds to O, of 1.72 to 1.77 Å, lengthen by 0.06 Å.", "At a charge of 0 the defect can capture a hole from the valence-band top, which frees 3.37 eV. The atoms then move, by 1.4 amu^½ Å in mass-weighted distance, and give 0.82 eV to phonons, so the emission peaks at 2.55 eV. Of that relaxation, 0.29 eV is the correction for the cell's size, mostly for the ions' polarisation beyond it. The motion and its forces are only those within the cell. By the forces that set off that motion, the phonons' mean energy is 82 meV, and so the Huang–Rhys factor is 10. That makes the band 0.61 eV wide at half its height in the cold, and 0.64 eV at 300 K. The two states' parabolas cross 2.0 eV up, which is the classical barrier to capture without light. Any error in HSE06's gap passes into these energies. Stiff modes rule the phonons' mean energy, so the Huang–Rhys factor is a lower bound. The hole is taken from its band's edge, though by this method it first traps itself in this crystal, by 0.31 eV, which would lower the zero-phonon line by as much. In our tests in GaN, this method's emission peaks were 0.15 to 0.9 eV too low.", "Where Zr has a partly filled d or f shell, its levels are less sure, since r²SCAN misplaces such a shell. At a charge of −1 the extra electrons spread widely from each of the search's usual starting structures that settled in PBEsol, whose conduction band lies too low. A DX centre isn't ruled out.", "These further numbers aren't settled. A state at a charge of −1 isn't counted, since this method can't put a further, loosely held electron on the same footing as the trapped first one. If it is counted, then by r²SCAN's own states, at +1, 0, −1, −2 and −3, without the trapped one, (+1/−1) lies 0.53 eV below the conduction-band bottom. A carrier in a wide orbital is counted from its band edge there, and moves with it from r²SCAN to HSE06. The energy of so spread an electron depends on the cell. At its one k-point, the perfect crystal's lowest empty level lies 0.03 eV above the conduction-band bottom.", "By this method an electron also traps itself in the perfect crystal, by 0.64 eV, so no more than the rest of its depth binds it to the defect.", "O₂ is taken as no richer than at 1000 K and 1 bar, and all else is at 0 K. With the Fermi level less than 2.62 eV above the valence-band top its energy is below zero, so it would form until it had pushed the Fermi level back.", "The remaining notes are on the crystal's structure and ground state.", "The crystal lies 24 meV per atom above another structure of this formula, a measured one (COD 9009764) in space group I4_1/amd."]}, "run_times": {"this_property": ["Our DFT code, r²SCAN single point (12 atoms, 75 k-points): 4 s on 4 vCPUs (Intel Xeon 6975P-C).", "Our DFT code, HSE06 single point with band energies (12 atoms, 32 k-points, bands at 2 k-points): 19 s on 16 vCPUs (Intel Xeon).", "Our DFT code, r²SCAN single point with band energies (12 atoms, 128 k-points, bands at 4 k-points): 6 s on 4 vCPUs (AMD EPYC).", "Our DFT code, r²SCAN DFPT Γ-point phonons, permittivity and Born charges with their ground state (12 atoms, 75 k-points, further k-points of its own for the field's response): 27 s on 4 vCPUs (Intel Xeon 6975P-C).", "pydefect, finite-size charge corrections, 28 runs: 2 to 3 s each on 4 vCPUs (AMD EPYC), summing to 60 s.", "Its runs, timed or not, include those on the perfect crystal, and any on an element, but not those behind its hull of competing phases."]}}